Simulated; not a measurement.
{"formula": "CaSc2Te4", "space_group": "Cmcm", "property": "spin–orbit splittings at the band edges", "method": {"name": "r²SCAN with spin–orbit coupling", "program": "dft", "known_error": "In our tests on 11 semiconductors with no atom heavier than tellurium, r²SCAN's split-off energies were typically 5% under the measured ones (in Carrier and Wei, arXiv:cond-mat/0403409), while its gaps are usually too narrow, and its spin splittings have had only one test against measurement (Sakano et al., arXiv:1205.3005)."}, "notes": ["The bands, and so the gap, were made self-consistent with spin–orbit coupling, with no atom moved.", "The crystal has an inversion, which with time reversal keeps every level twofold, so no band's spins are split.", "Coordinates of k are in the reciprocal axes of the conventional cell.", "The remaining notes are on the crystal's structure and ground state.", "With spin–orbit coupling a gap in r²SCAN+rVV10 is usually too narrow, so it needn't be nearer the real one than the gap without."], "caution": "Some of these results are doubtful; see the notes after them.", "values": {"r²SCAN_gap_without_the_coupling_eV": 0.27, "r²SCAN_gap_with_the_coupling_eV": 0.08, "valence_top_at": "Γ", "conduction_bottom_at": "zone-boundary point k = (0, 1, 0)", "valence_spin_splitting_meV": 0, "valence_spin_splitting_coefficient_α_eV_Å": 0, "conduction_spin_splitting_meV": 0, "conduction_spin_splitting_coefficient_α_eV_Å": 0}, "structure": {"cell": {"a": 4.175, "b": 13.711, "c": 14.478}, "sites": [["Ca", "4c", 0, 0.1149, 0.25], ["Sc", "8f", 0, 0.3661, 0.0684], ["Te", "4a", 0, 0, 0], ["Te", "4c", 0, 0.4472, 0.25], ["Te", "8f", 0, 0.2727, 0.6149]], "relaxed_in": "r²SCAN+rVV10", "starting_structure": "a calculated one from the Alexandria database"}, "ground_state": {"method": "r²SCAN+rVV10", "program": "dft", "energy_above_hull_meV_per_atom": 41, "magnetic_order": "none"}, "notes_on_the_results": {"notes": ["In so narrow a gap the coupling may have inverted the bands, which this calculation doesn't check.", "Without the coupling, the valence edge at Γ has three levels within 214 meV. With it, the second pair of levels there lies 133 meV lower than the first, and the third 620 meV lower. The closest fit to one threefold level has a split-off energy of 531 meV. That doesn't count as a value, since without the coupling another level lies 580 meV lower, and the coupling here may be strong enough to mingle the two.", "Without the coupling, the conduction edge isn't a threefold level that lies clear of the other bands, so it gets no split-off energy.", "The remaining notes are on the crystal's structure and ground state.", "Another structure of this formula, one built by analogy in space group Pnma, lies 16 meV per atom below the crystal.", "In r²SCAN+rVV10, a gap as narrow as this crystal's is often half the real one, or less."]}, "run_times": {"this_property": ["r²SCAN single point, 2 runs (14 atoms): 11 s (24 k-points) and 27 s (96 k-points) on 4 vCPUs (Intel Xeon).", "r²SCAN single point with band energies (14 atoms, 80 k-points, bands at 84 k-points): 42 s on 16 vCPUs (Intel Xeon).", "r²SCAN single point with band energies (14 atoms, 80 k-points, bands at 8 k-points): 25 s on 4 vCPUs (Intel Xeon).", "r²SCAN+SOC single point with band energies (14 atoms, 48 k-points, with a search for the band edges over many further k-points): 14 s on 16 vCPUs (AMD EPYC).", "Together these used 19 vCPU-minutes."]}}